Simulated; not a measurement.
{"formula": "SbXeF7", "space_group": "P2_1/c", "property": "electric field gradients and quadrupole couplings", "method": {"name": "r²SCAN+rVV10", "program": "dft", "known_error": "In our tests on 74 crystals, 83 quadrupole couplings of various elements lay typically 10% from the measured ones, and within 25% four times in five, though small ones can be far off."}, "notes": ["The gradients are for atoms at rest. Vzz is the tensor's principal value of largest size. A coupling is the size of eQVzz/h, for the isotope's tabulated quadrupole moment Q (Stone, IAEA, INDC(NDS)-0833, 2021). A site's number counts its element's sites in the structure's order.", "Spin–orbit coupling is left out, which can move the gradients at and beside Sb and Xe. In our tests it moved some heavy elements' by next to nothing, and Bi's in Bi₂Se₃ by over half.", "The remaining notes are on the crystal's structure and ground state.", "In a crystal of molecules, the gap in r²SCAN+rVV10 was typically 35 to 45% narrower than by G₀W₀ in our tests.", "With spin–orbit coupling a gap in r²SCAN+rVV10 is usually too narrow, so it needn't be nearer the real one than the gap without."], "caution": "The crystal's structure or ground state is in some doubt; see the notes after the results.", "values": {"sites": {"Sb": {"Vzz_1e21_V_per_m2": 9.16, "asymmetry": 0.14, "Vzz_axis": "towards a neighbouring F", "isotope": "121Sb", "quadrupole_coupling_size_MHz": 120, "highest_NQR_line_MHz": 35.9}, "Xe": {"Vzz_1e21_V_per_m2": 257, "asymmetry": 0.02, "isotope": "131Xe", "quadrupole_coupling_size_MHz": 709, "highest_NQR_line_MHz": 355}, "F1": {"Vzz_1e21_V_per_m2": 16.1, "asymmetry": 0.05}, "F2": {"Vzz_1e21_V_per_m2": 16.2, "asymmetry": 0.01}, "F3": {"Vzz_1e21_V_per_m2": 16.4, "asymmetry": 0.04}, "F4": {"Vzz_1e21_V_per_m2": 16.3, "asymmetry": 0.11}, "F5": {"Vzz_1e21_V_per_m2": 15.6, "asymmetry": 0.51}, "F6": {"Vzz_1e21_V_per_m2": 34.3, "asymmetry": 0.02}, "F7": {"Vzz_1e21_V_per_m2": 16.2, "asymmetry": 0.06}}}, "structure": {"cell": {"a": 5.123, "b": 11.201, "c": 10.611, "beta": 96.4}, "sites": [["Sb", "4e", 0.0913, 0.0078, 0.2627], ["Xe", "4e", 0.465, 0.7313, 0.9759], ["F", "4e", 0.0188, 0.6324, 0.1365], ["F", "4e", 0.0864, 0.5684, 0.3873], ["F", "4e", 0.189, 0.0875, 0.6962], ["F", "4e", 0.2299, 0.6258, 0.6864], ["F", "4e", 0.2877, 0.5515, 0.9253], ["F", "4e", 0.3748, 0.1191, 0.9762], ["F", "4e", 0.3961, 0.0971, 0.2433]], "relaxed_in": "r²SCAN+rVV10", "starting_structure": "a measured one from the Crystallography Open Database"}, "ground_state": {"method": "r²SCAN+rVV10", "program": "dft", "energy_above_hull_meV_per_atom": 0, "magnetic_order": "none"}, "notes_on_the_results": {"notes": ["Among the atoms of Sb, Vzz lies along 2 different directions.", "By Löwdin's projections, Sb's p orbital along the axis of Vzz holds 0.49 electrons, and the two across it 0.48 each on average. These counts move charge from anions to cations, so they compare only between sites with like neighbours, and to about 0.03 electron. In our tests an imbalance of under 0.2 electron followed the gradient poorly.", "The remaining notes are on the crystal's structure and ground state.", "The ground state's band edges weren't searched for again with spin–orbit coupling, so its gap with that may be too wide."]}, "run_times": {"this_property": ["r²SCAN+rVV10 single point with electric field gradients (36 atoms, 72 k-points): 36 s on 16 vCPUs (Intel Xeon).", "r²SCAN+rVV10 single point (36 atoms, 72 k-points): 33 s on 16 vCPUs (Intel Xeon).", "Together these used 18 vCPU-minutes."]}}